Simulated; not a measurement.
{"formula": "LaCu2GaP", "space_group": "I4mm", "property": "relaxed structure and formation energy", "method": {"name": "r²SCAN", "program": "dft", "known_error": "On compounds other than oxides and halides in our tests, it missed measured formation enthalpies by 0.06 eV per atom and volumes by 1.6% on average. Its competing phases and elements may have used any of our builds. Put on one zero, their energies agreed within 0.13 meV per atom in nine of ten, but about one magnetic run in fifty ended in another state."}, "notes": ["A learned potential took the relaxation's first steps, and DFT finished it. No distortion of lower symmetry was looked for, except any that an order of spins or orbitals brings, so the crystal may be unstable against one.", "The hull is built from a list of measured and predicted phases of these elements, in the same method. Most of those were relaxed by a learned potential and then loosely by DFT, which in a few left the potential's cell as it was.", "In our tests the cohesive energies of 22 transition metals missed by 0.4 eV per atom on average, and a compound carries its elements' errors in proportion.", "The states at the Fermi level are averaged over about 0.1 eV.", "Our list of phases has no other structure of this formula, so none was compared."], "structure": {"cell": {"a": 4.129, "c": 10.129}, "sites": [["La", "2a", 0, 0, 0], ["Cu", "4b", 0, 0.5, 0.2451], ["Ga", "2a", 0, 0, 0.3737], ["P", "2a", 0, 0, 0.6187]], "relaxed_in": "r²SCAN", "before_relaxation": {"source": "a calculated one from the Open Quantum Materials Database", "space_group": "I4mm", "cell": {"a": 4.136, "c": 10.183}, "sites": [["La", "2a", 0, 0, 0], ["Cu", "4b", 0, 0.5, 0.2438], ["Ga", "2a", 0, 0, 0.3747], ["P", "2a", 0, 0, 0.6178]]}}, "values": {"formation_energy_eV_per_atom": -0.703, "energy_above_hull_meV_per_atom": 97, "cohesive_energy_eV_per_atom": 4.29, "band_gap_eV": 0.0, "states_at_fermi_level_per_eV_per_atom": 0.27, "unenhanced_sommerfeld_coefficient_mJ_per_K2_per_mol_of_atoms": 0.64, "density_g_per_cm3": 7.05, "volume_Å3_per_atom": 17.27, "magnetic_order": "none", "dimensions_of_bonding": 3, "is_polar": true, "nearest_neighbours_Å": {"Cu–P": 2.43, "Cu–Ga": 2.44, "La–P": 3.16}, "neighbours": {"La": "4 P at 3.16 Å, 4 Ga at 3.19 Å and 8 Cu (4 at 3.23 and 4 at 3.31 Å) [1 more P at 3.86 Å]", "Cu": "2 P at 2.43 Å, 2 Ga at 2.44 Å, 4 Cu at 2.92 Å and 4 La (2 at 3.23 and 2 at 3.31 Å)", "Ga": "4 Cu at 2.44 Å, 1 P at 2.48 Å and 4 La at 3.19 Å", "P": "4 Cu at 2.43 Å, 1 Ga at 2.48 Å and 4 La at 3.16 Å"}, "lowest_mixture_of_other_formulas": [{"formula": "Cu9Ga4", "space_group": "P-43m", "share_of_atoms": 0.452, "formation_energy_eV_per_atom": -0.118, "structure_is_from": "the Materials Project"}, {"formula": "LaP", "space_group": "Fm-3m", "share_of_atoms": 0.4, "formation_energy_eV_per_atom": -1.823, "structure_is_from": "the Materials Project"}, {"formula": "Cu10Ga7", "space_group": "C2/m", "share_of_atoms": 0.148, "formation_energy_eV_per_atom": -0.121, "structure_is_by_analogy": true}], "energy_above_that_mixture_meV_per_atom": 97}, "notes_on_the_results": {"notes": ["Through its 4 P, La shares edges with 4 La, and corners with 4 La (La–P–La 135°). That count leaves out Cu and Ga.", "The formation energy is relative to double hcp La, fcc Cu, α-Ga and black P (measured enthalpies usually start from red P or else from white P, which lies higher).", "No lower state came from starting with parallel spins."]}, "run_times": {"relaxation_and_ground_state": ["The learned potential PET-MAD, first guess at the structure, which DFT may not use (5 atoms): 12 s on 4 vCPUs (AMD EPYC).", "r²SCAN single point, 5 runs (5 atoms): from 7 s (400 k-points, light settings) to 11 s (400 k-points, spin-polarised, light settings) on 4 vCPUs (AMD EPYC), summing to 49 s.", "r²SCAN relaxation, 2 runs (5 atoms): 14 s (512 k-points, 5 steps) and 19 s (972 k-points, 4 steps) on 4 vCPUs (AMD EPYC).", "r²SCAN single point with band energies (5 atoms, 512 k-points, bands at 210 k-points): 17 s on 4 vCPUs (AMD EPYC).", "Together these used 7.4 vCPU-minutes."]}}